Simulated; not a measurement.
{"subject": "Diffusion of one Pt adatom at an A step (with a square microfacet) of Ti(0001)", "series": ["Adatoms at an A step (with a square microfacet) of Ti(0001), in which the adatom changes", "Pt adatoms at an A step (with a square microfacet) of metals' close-packed faces, in which the substrate's metal changes"], "substrate": "The cell has Ti₁₀₈ and one adatom, in 8.70 × 20.62 Å at 90°, and is 25.1 Å high. It was cut from the hcp crystal (a = 2.901 Å in PBEsol, and r²SCAN+rVV10's c/a of 1.580), with close-packed rows along x, and its lowest 54 atoms are held. The slab is the vicinal (1 0 -1 8) face, whose straight steps have no kinks and lie only four or five rows apart. In PBEsol the slab's moments of over 0.3 μB are of both signs. The clean slab was relaxed in each semilocal method, also from one random shake, which found nothing lower by over 0.02 eV. No other reconstruction was tried, whatever the real face does.", "method": {"PBEsol": "Plane-wave PAW in the DFT code, with a cutoff of 420 eV (the middle of a smooth one), 4 × 2 k-points shifted off Γ, Gaussian smearing of 0.15 eV extrapolated to zero, and a dipole correction. Spin is collinear, with a free moment. Each site and saddle is converged to 0.03 eV/Å on DFT's own forces, and each saddle's DFT curvature along its path is negative or nearly zero, unless a doubt says otherwise. Forces had an SCF tolerance of 1e-6 eV an atom, which is looser than the default. Each energy had the default, and the program's search for lower electronic states. In a magnetic slab that search keeps the order of the slab's moments.", "r²SCAN+rVV10": "Converged in the same way at its own lattice constant (+0.9%), with a cutoff of 570 eV. PBEsol's points didn't give its barriers, so it had a search of its own, from those paths.", "RPBE": "Converged in the same way at its own lattice constant (+2.3%), with a cutoff of 420 eV. Its points began at PBEsol's, and it had no search of its own for other sites or paths.", "search": "The learned potential PET-MAD-S v1.6.0 and then PET-OMAD-S v1.0.0, corrected to this case's 39 PBEsol points, proposed the structures. From 20 unlike places it found 5 sites and traced 4 paths between sites, and 2 exchanges with one surface atom, of which DFT followed the lowest if it came within about 0.6 eV of the hops. Every energy here is DFT's, but which sites a saddle joins, and the stability of each point in other directions, rest on that corrected potential.", "left_out": "The energies have no zero-point or thermal part, and no spin–orbit coupling. The cell is neutral, and the surface has no defects but those named."}, "known_errors": ["Against 5 measured barriers along steps, r²SCAN+rVV10's median error is 35% (0.27 eV), and against 10 measured Ehrlich–Schwoebel barriers it is 0.15 eV (120% of their mean size), with 0.68 eV the worst. PBEsol's are 39% and 136%, and RPBE's 30% and 98%. Always guessing the median measured value would err by 18% and 0.05 eV (44%), so both miss our marks. It was noticed afterwards that one measured descent probably counts from a trap at the step's brink. Counted so, r²SCAN+rVV10's median error falls to 0.10 eV (85%), which still misses. Real steps have kinks, at which descent can be easier. On flat faces, mostly of metals, r²SCAN+rVV10's barriers have a median error of 26% against 87 measurements, which misses our mark of 20%.", "Against 26 measured adsorption energies of metal atoms, nearly all on metals, r²SCAN+rVV10's median error is 26% (0.53 eV; always guessing the measured median gives 15%), and it binds too strongly in 21. That misses our mark of 10%.", "A harder search from other starts, begun on another potential, was made for 7 random cases of this sort (1 slower one had not ended, and may do worse). It changed none of 27 barriers by over 0.03 eV, and 1 more had a value in only one of the searches. Rearranged structures are only met by chance, and it met one over 0.1 eV below the usual search's lowest in none of those cases.", "In 4 random cases at steps, one more layer with a finer k-mesh and more vacuum changed barriers by a mean of 0.02 eV (4% of their mean size) and at most 0.05 eV, and adsorption energies by a mean of 0.01 eV (1% or less of their mean size) and at most 0.01 eV. It changed one case's Ehrlich–Schwoebel barriers by more, from +0.09 to -0.06 eV by a hop, and from -0.07 to -0.16 by exchange. Wider terraces weren't tried. "], "meanings": "An adsorption energy is from the clean slab and the free atom, and is negative where the atom binds. The terrace's hop runs along the step, between the first and second rows behind the edge's own. A barrier for descending counts from the lowest site at the brink, or from the terrace's if the brink has none. An Ehrlich–Schwoebel barrier is the descent's saddle less that of the terrace's hop. In an exchange the adatom takes the place of an atom of the edge, and pushes it out to the step's foot. Exchange on the terrace and along the foot isn't covered, though on some (100) faces it is the terrace's easier move.", "doubts": ["Some of these results are doubtful; see the notes after them."], "energies_eV": {"barrier for hopping on the terrace": {"PBEsol": 0.302, "r²SCAN+rVV10": 0.197, "RPBE": 0.246}, "barrier for hopping along the step's foot": {"PBEsol": 0.345, "r²SCAN+rVV10": 0.489, "RPBE": 0.392}, "barrier for descending by a hop": {"PBEsol": 1.453, "r²SCAN+rVV10": 1.263, "RPBE": 1.167}, "Ehrlich–Schwoebel barrier, by a hop": {"PBEsol": 1.257, "r²SCAN+rVV10": 1.003, "RPBE": 0.908}, "barrier for descending by exchange": {"PBEsol": 0.439, "r²SCAN+rVV10": 0.316, "RPBE": 0.629}, "Ehrlich–Schwoebel barrier, by exchange": {"PBEsol": 0.244, "r²SCAN+rVV10": 0.056, "RPBE": 0.37}, "energy at the step's foot, from the terrace": {"PBEsol": -0.446, "r²SCAN+rVV10": -0.817, "RPBE": -0.429}, "adsorption energy at the step's foot": {"PBEsol": -8.363, "r²SCAN+rVV10": -8.126, "RPBE": -7.024}}, "agreement_between_methods": ["The barrier for hopping along the step's foot spans 0.144 eV among these 3 methods, or 35% of their mean size.", "The adsorption energy at the step's foot spans 1.339 eV among these 3 methods, or 17% of their mean size.", "Of descent by a hop and descent by exchange, descent by exchange is lower in PBEsol, r²SCAN+rVV10 and RPBE.", "They agree on the sign of each energy that more than one of them gives."], "rates_per_second": {"about": "At 25, 100, 250 and 400 °C, for crossing one copy of that saddle from the site that its barrier counts from, by transition-state theory with no tunnelling or recrossing. Every method takes PBEsol's prefactors, which treat the adatom alone, on a held slab, as a quantum harmonic oscillator. The prefactors haven't been checked against measurements, and an error of 0.1 eV in a barrier changes a rate 49-fold at 25 °C and 5.6-fold at 400 °C.", "hopping on the terrace": {"prefactor": "2.1e12, 2.1e12, 2.1e12, 2.1e12 (from vibrations of 2.1, 2.2 and 4.4 THz at the site, and 2.3 and 4.2 THz across the saddle)", "PBEsol": "1.6e7, 1.7e8, 2.5e9, 1.1e10", "r²SCAN+rVV10": "9.7e8, 4.5e9, 2.6e10, 6.9e10", "RPBE": "1.4e8, 9.8e8, 8.8e9, 3.0e10", "fastest_over_slowest": "60, 26, 10, 6.1"}, "hopping along the step's foot": {"prefactor": "2.2e12, 2.2e12, 2.2e12, 2.1e12 (from vibrations of 2.4, 2.5 and 3.3 THz at the site, and 2.5 and 3.9 THz across the saddle)", "PBEsol": "3.2e6, 4.7e7, 1.0e9, 5.6e9", "r²SCAN+rVV10": "1.2e4, 5.4e5, 4.2e7, 4.7e8", "RPBE": "5.1e5, 1.1e7, 3.6e8, 2.5e9", "fastest_over_slowest": "2.7e2, 88, 24, 12"}, "descending by a hop": {"prefactor": "1.7e12, 1.7e12, 1.7e12, 1.7e12 (from vibrations of 1.6, 2.5 and 4.3 THz at the site, and 2.3 and 4.2 THz across the saddle)", "PBEsol": "4.8e-13, 4.1e-8, 1.8e-2, 2.3e1", "r²SCAN+rVV10": "7.8e-10, 1.5e-5, 1.2e0, 6.1e2", "RPBE": "3.3e-8, 3.0e-4, 1.0e1, 3.2e3", "fastest_over_slowest": "6.8e4, 7.3e3, 5.7e2, 1.4e2"}, "descending by exchange": {"prefactor": "2.1e12, 2.1e12, 2.1e12, 2.1e12 (assumed to be that for hopping on the terrace, so these rates may be tenfold off or more)", "PBEsol": "7.9e4, 2.4e6, 1.2e8, 1.1e9", "r²SCAN+rVV10": "9.4e6, 1.1e8, 1.9e9, 8.9e9", "RPBE": "4.8e1, 6.6e3, 1.8e6, 4.0e7", "fastest_over_slowest": "2.0e5, 1.7e4, 1.0e3, 2.2e2"}}, "sites_and_saddles_in_PBEsol": {"terrace site": {"nearest_neighbours_A": "3 Ti at 2.45", "distance_beyond_the_edge's_row_A": -4.06, "height_over_the_edge's_row_A": 1.85, "most_displaced_atom_of_the_slab": "Ti, by 0.08 Å", "adatom's_Hirshfeld_moment_muB_along_the_top_layer's": 0.0, "change_in_the_work_function_eV": -0.01, "atoms_around_the_adatom_A": "Pt 0.00 0.00 0.00; Ti 0.00 2.04 -1.36; Ti 1.47 -0.52 -1.89; Ti -1.47 -0.52 -1.89; Ti 2.85 2.03 -1.29; Ti -2.85 2.03 -1.29; Ti 0.00 -3.00 -2.32"}, "saddle on the terrace": {"energy_over_the_terrace_site_eV": 0.302, "nearest_neighbours_A": "1 Ti at 2.40, 2 Ti at 2.51", "distance_beyond_the_edge's_row_A": -3.52, "height_over_the_edge's_row_A": 1.86, "most_displaced_atom_of_the_slab": "Ti, by 0.12 Å", "adatom's_Hirshfeld_moment_muB_along_the_top_layer's": 0.0, "change_in_the_work_function_eV": 0.0, "adatom's_rough_share_of_the_motion_along_the_path": 0.63, "atoms_around_the_adatom_A": "Pt 0.00 0.00 0.00; Ti 0.00 -1.06 -2.15; Ti 1.41 1.52 -1.40; Ti -1.42 1.52 -1.40; Ti 2.90 -1.06 -1.95; Ti -2.90 -1.06 -1.95; Ti 0.00 1.14 -3.80; Ti 0.00 3.88 -1.04"}, "site at the brink": {"energy_over_the_terrace_site_eV": 0.107, "nearest_neighbours_A": "1 Ti at 2.40, 1 Ti at 2.43, 1 Ti at 2.55", "distance_beyond_the_edge's_row_A": -1.25, "height_over_the_edge's_row_A": 1.75, "most_displaced_atom_of_the_slab": "Ti, by 0.29 Å", "adatom's_Hirshfeld_moment_muB_along_the_top_layer's": 0.01, "change_in_the_work_function_eV": 0.03, "atoms_around_the_adatom_A": "Pt 0.00 0.00 0.00; Ti 0.33 1.90 -1.44; Ti -1.19 -0.75 -1.98; Ti 1.68 -0.68 -1.79; Ti -2.50 1.50 -1.31; Ti 3.26 1.58 -1.38; Ti 0.29 -3.27 -2.37; Ti -1.10 1.40 -3.68"}, "saddle of the descent by a hop": {"energy_over_the_terrace_site_eV": 1.56, "nearest_neighbours_A": "2 Ti at 2.37", "distance_beyond_the_edge's_row_A": 1.18, "height_over_the_edge's_row_A": 1.46, "most_displaced_atom_of_the_slab": "Ti, by 0.08 Å", "adatom's_Hirshfeld_moment_muB_along_the_top_layer's": 0.01, "change_in_the_work_function_eV": 0.15, "adatom's_rough_share_of_the_motion_along_the_path": 0.9, "atoms_around_the_adatom_A": "Pt 0.00 0.00 0.00; Ti 1.45 -0.79 -1.70; Ti -1.46 -0.79 -1.69; Ti -0.01 -3.13 -2.07; Ti 1.44 1.38 -3.40; Ti -1.46 1.38 -3.41; Ti -0.01 -1.10 -3.96"}, "saddle of the descent by exchange": {"energy_over_the_terrace_site_eV": 0.546, "nearest_neighbours_A": "1 Ti at 2.47, 1 Ti at 2.50, 1 Ti at 2.58, 1 Ti at 2.59, 1 Ti at 2.85", "distance_beyond_the_edge's_row_A": -0.58, "height_over_the_edge's_row_A": 0.95, "most_displaced_atom_of_the_slab": "Ti, by 1.40 Å, with its neighbours 1 Ti at 2.34, 1 Pt at 2.47, 1 Ti at 2.79 Å", "adatom's_Hirshfeld_moment_muB_along_the_top_layer's": 0.03, "change_in_the_work_function_eV": 0.1, "adatom's_rough_share_of_the_motion_along_the_path": 0.42, "atoms_around_the_adatom_A": "Pt 0.00 0.00 0.00; Ti 1.03 2.08 -0.85; Ti -1.08 -1.87 -1.26; Ti -2.40 0.72 -0.59; Ti 1.76 -1.39 -1.30; Ti -0.68 0.49 -2.72; Ti 3.46 0.72 -0.72; Ti 2.11 0.63 -3.06; Ti 0.50 -2.00 -3.56"}, "site at the step's foot": {"energy_over_the_terrace_site_eV": -0.446, "nearest_neighbours_A": "2 Ti at 2.49, 2 Ti at 2.60, 1 Ti at 2.78", "distance_beyond_the_edge's_row_A": 2.13, "height_over_the_edge's_row_A": -0.28, "most_displaced_atom_of_the_slab": "Ti, by 0.10 Å", "adatom's_Hirshfeld_moment_muB_along_the_top_layer's": 0.0, "change_in_the_work_function_eV": 0.1, "atoms_around_the_adatom_A": "Pt 0.00 0.00 0.00; Ti -1.52 0.07 -1.97; Ti 1.52 0.07 -1.97; Ti -1.49 -2.13 -0.13; Ti 1.49 -2.13 -0.13; Ti 0.00 2.48 -1.27; Ti 0.00 -2.37 -2.40; Ti -2.92 2.50 -1.32; Ti 2.92 2.50 -1.32; Ti 0.00 1.38 -3.87"}, "saddle along the step's foot": {"energy_over_the_terrace_site_eV": -0.101, "nearest_neighbours_A": "1 Ti at 2.39, 1 Ti at 2.49, 1 Ti at 2.64, 1 Ti at 2.79", "distance_beyond_the_edge's_row_A": 3.03, "height_over_the_edge's_row_A": -0.44, "most_displaced_atom_of_the_slab": "Ti, by 0.29 Å", "adatom's_Hirshfeld_moment_muB_along_the_top_layer's": 0.0, "change_in_the_work_function_eV": 0.07, "adatom's_rough_share_of_the_motion_along_the_path": 0.66, "atoms_around_the_adatom_A": "Pt 0.00 0.00 0.00; Ti -0.35 -0.87 -2.20; Ti 1.23 1.65 -1.41; Ti -1.69 1.57 -1.28; Ti -0.23 -2.77 -0.28; Ti 2.45 -0.90 -1.78; Ti -3.21 -0.91 -1.91; Ti 2.62 -3.12 -0.19; Ti 1.22 0.49 -3.93"}}, "clean_surface": {"work_function_eV": {"PBEsol": 4.03, "r²SCAN+rVV10": 3.87, "RPBE": 3.72}, "largest_Hirshfeld_moment_of_an_atom_muB": {"PBEsol": 0.54, "r²SCAN+rVV10": 1.8, "RPBE": 1.23}}, "free_atom": {"moment_muB": {"PBEsol": 2.0, "r²SCAN+rVV10": 2.0, "RPBE": 2.0}, "has_fractional_occupations_in": ["PBEsol"]}, "notes_on_the_results": {"doubts": ["The search in r²SCAN+rVV10 ended with a site or path that DFT hadn't converged and that might change a barrier.", "The separate search in r²SCAN+rVV10 gave a lower barrier for hopping on the terrace. Its saddle isn't quite PBEsol's, so the difference may be a missed path's, and not the functional's.", "The separate search in r²SCAN+rVV10 gave a lower barrier for descending by exchange. Its saddle isn't quite PBEsol's, so the difference may be a missed path's, and not the functional's.", "For the terrace site and saddle on the terrace, the program warned in PBEsol that it couldn't confirm the electronic state as the lowest."]}, "run_times": ["r²SCAN+rVV10 relaxation of a bulk metal in the DFT code (2 atoms): 12 s on 8 vCPUs (AMD EPYC).", "r²SCAN+rVV10 relaxation of a clean slab (108 atoms): 258 s on one H100.", "PBEsol relaxation of a bulk metal in the DFT code (2 atoms): 9 s on 8 vCPUs (AMD EPYC).", "PBEsol relaxation of a clean slab (108 atoms): 36 s on one H100.", "PBEsol relaxation of a clean slab (108 atoms): 3,318 s on 16 vCPUs (Intel Xeon 6975P-C).", "search for sites and paths on the learned potential PET-MAD-S v1.6.0 (109 atoms): 759 s on 8 vCPUs (AMD EPYC).", "PBEsol single points that steer the search in the DFT code, 8 runs (109 atoms): 63 to 179 s each on one H100.", "search for sites and paths on the learned potential PET-OMAD-S v1.0.0, corrected to the DFT points so far, 10 runs (109 atoms): 163 to 1,676 s each on 8 vCPUs (AMD EPYC, Intel Xeon).", "PBEsol points that settle a minimum, and its search for lower states, in the DFT code, 4 runs (109 atoms): 103 to 142 s each on one H100.", "PBEsol points that settle a saddle, and its search for lower states, in the DFT code, 4 runs (109 atoms): 125 to 193 s each on one H100.", "PBEsol single point of a clean slab, with the search for lower states, in the DFT code (108 atoms): 70 s on one H100.", "PBEsol states of a free atom in the DFT code (1 atoms): 16 s on 8 vCPUs (AMD EPYC).", "PBEsol single points for the adatom's vibrations in the DFT code, 6 runs (109 atoms): 56 to 94 s each on one H100.", "r²SCAN+rVV10 single point of a clean slab, with the search for lower states, in the DFT code (108 atoms): 91 s on one H100.", "r²SCAN+rVV10 states of a free atom in the DFT code (1 atoms): 323 s on 8 vCPUs (AMD EPYC).", "r²SCAN+rVV10 points that settle a minimum, and its search for lower states, in the DFT code, 8 runs (109 atoms): 117 to 209 s each on one H100.", "r²SCAN+rVV10 points that settle a saddle, and its search for lower states, in the DFT code, 12 runs (109 atoms): 116 to 314 s each on one H100.", "r²SCAN+rVV10 single points that steer the search in the DFT code, 7 runs (109 atoms): 42 to 112 s each on one H100.", "RPBE relaxation of a bulk metal in the DFT code (2 atoms): 9 s on 8 vCPUs (AMD EPYC).", "RPBE relaxation of a clean slab, 2 runs (108 atoms): 24 to 63 s each on one H100.", "RPBE single point of a clean slab, with the search for lower states, in the DFT code (108 atoms): 40 s on one H100.", "RPBE states of a free atom in the DFT code (1 atoms): 24 s on 8 vCPUs (AMD EPYC).", "RPBE points that settle a minimum, and its search for lower states, in the DFT code, 3 runs (109 atoms): 90 to 99 s each on one H100.", "RPBE points that settle a saddle, and its search for lower states, in the DFT code, 4 runs (109 atoms): 76 to 104 s each on one H100."]}